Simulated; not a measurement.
{"formula": "La2Au4GeBi", "space_group": "P-3m1", "property": "orbital make-up of the electronic states", "method": {"name": "r²SCAN, with Löwdin's projections of the states", "program": "our DFT code", "known_error": "In our tests on 61 crystals, our DFT code and VASP agreed within 0.05 eV on a centre and 1 point on a share nine times in ten, but another choice of orbitals often changes a share by 10 to 60% of itself, and typically moves a centre by 0.1 eV, or by 0.3 for an early metal's d and 0.7 for a metal's p."}, "notes": ["Our DFT code projects the states on free atoms' orbitals, made orthogonal by Löwdin's method, and our own script averages over energy, so counts and shares are approximate.", "A shell's centre is the mean energy of the middle 80% of its filled states, over all its element's atoms, and its marks are the means around their 10% and 90% points. Its count includes its share of the bonds, so a formally empty shell has one too.", "Energies are from the Fermi level, and states are counted down to −12 eV, or −17 for La 5d, Ge 4s, Ge 4p, Bi 6s and Bi 6p. A shell may have gaps between its marks, so its centre is a mean and needn't be a level. Weight in a distant band can pull a mark far out, and the centre too.", "Densities of states are of both spins, and are converged to about 5%, except beside narrow peaks and in dips. Those at the Fermi level are averaged over about 0.1 eV, so beside a steep edge they take in its tail.", "The rest of the states lies in shells that aren't named, such as most elements' outer s, or in no orbital, as between the atoms. Most metals' empty p shells aren't projected on, so their neighbours' counts and shares take in part of that weight.", "The d shell of La is wide enough to take in part of the neighbours' states, so its weight in the filled states and at the Fermi level can be too high.", "The f shell of La is empty in the free atom, so its count is mixed in from other states, and its weight in the filled states and at the Fermi level depends much on the projection.", "These states are calculated without spin–orbit coupling, which would split Au 5d and Bi 6p."], "structure": {"cell": {"a": 4.772, "c": 9.79}, "sites": [["La", "2d", "1/3", "2/3", 0.2423], ["Au", "2d", "1/3", "2/3", 0.6173], ["Au", "2d", "1/3", "2/3", 0.9151], ["Ge", "1a", 0, 0, 0], ["Bi", "1b", 0, 0, 0.5]], "relaxed_in": "r²SCAN", "starting_structure": "a calculated one from the Open Quantum Materials Database"}, "values": {"filled_shells": {"La 5d": {"electrons_per_atom": 2.1, "centre_eV": -2.74, "lower_mark_eV": -6.4, "upper_mark_eV": -0.3}, "La 4f": {"electrons_per_atom": 0.2, "centre_eV": -2.44, "lower_mark_eV": -5.3, "upper_mark_eV": -0.3}, "Au 5d": {"electrons_per_atom": 9.6, "centre_eV": -4.58, "lower_mark_eV": -5.6, "upper_mark_eV": -3.3}, "Ge 4s": {"electrons_per_atom": 1.7, "centre_eV": -7.93, "lower_mark_eV": -9.4, "upper_mark_eV": -2.3}, "Ge 4p": {"electrons_per_atom": 3.0, "centre_eV": -2.45, "lower_mark_eV": -5.8, "upper_mark_eV": -0.3}, "Bi 6s": {"electrons_per_atom": 1.8, "centre_eV": -10.96, "lower_mark_eV": -11.6, "upper_mark_eV": -5.0}, "Bi 6p": {"electrons_per_atom": 3.6, "centre_eV": -2.82, "lower_mark_eV": -5.9, "upper_mark_eV": -0.5}}, "states_at_the_fermi_level_per_eV_per_atom": 0.4, "mean_states_per_eV_per_atom_in_ranges_from_the_fermi_level": {"−1.5 to 0 eV": 0.54, "−0.3 to 0 eV": 0.53, "0 to 0.3 eV": 0.34, "0 to 1.5 eV": 0.32}, "shares_at_the_fermi_level_percent": {"La 5d": 36, "Ge 4p": 20, "Bi 6p": 14, "Au 5d": 11, "La 4f": 4, "Ge 4s": 1, "Bi 6s": 1, "the rest": 12}, "states_at_the_fermi_level_per_eV_per_atom_of_its_element": {"La 5d": 0.58, "La 4f": 0.071, "Au 5d": 0.087, "Ge 4s": 0.029, "Ge 4p": 0.66, "Bi 6s": 0.023, "Bi 6p": 0.46}}, "ground_state": {"method": "r²SCAN", "program": "our DFT code", "energy_above_hull_meV_per_atom": 87, "magnetic_order": "none"}, "notes_on_the_results": {"notes": ["Within 1.5 eV of the Fermi level the density of states, per eV and atom and averaged over about 0.1 eV, is highest (0.67) at −0.45 eV. It stays above half of that from −1.28 to +0.18 eV. Within 1.5 eV of the Fermi level it is lowest (0.22) at +0.55 eV."]}, "run_times": {"this_property": ["Our DFT code, r²SCAN single point with density of states (8 atoms, 324 k-points, 1,792-point k-mesh for the density of states): 18 s on 16 vCPUs (AMD EPYC)."]}}